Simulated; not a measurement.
{"film": "amorphous Ga–Zn oxide (Ga:Zn = 1:5)", "defect": "an oxygen vacancy", "method": "Plane-wave PAW DFT in VASP 6.6.1, with the potentials In_d, Ga_d_GW, Zn, O and H, at 450 eV, in a periodic amorphous cell of about 72 metal atoms, made self-consistent at the one k-point (¼, ¼, ¼). Each run begins with a rough one in PBEsol, which in a charged cell gives a BRMIX warning, as it starts from neutral atoms. Every run is a single point at a structure that r²SCAN relaxed in our DFT code, in a cell that a learned potential had quenched. A defect's structure is a minimum from a search about one site. It needn't be the lowest there, nor its charge the stable one. The cell has one defect for about 100 O, and a uniform background cancels any charge. Its O are matched to the perfect film's by the least movement, which also names any vacant site, and a distance from the defect is from the nearest of that site and its H. r²SCAN and LAK are meta-GGAs, and HSE06 is a screened hybrid. A hyperfine coupling, as ESR or ENDOR sees it, is between the cell's one unpaired electron and a nucleus, with the atoms at rest, scalar relativity and no spin–orbit coupling. It has an isotropic (Fermi contact) part and a dipolar one, and its principal values include both. The core's polarisation is included for O, and left out for the metals. The nuclear g-factors are 5.586 for ¹H, −0.758 for ¹⁷O, 1.231 for ¹¹⁵In, 1.344 for ⁶⁹Ga and 0.350 for ⁶⁷Zn, from PySCF's table. An atom's spin is that within its own sphere, so the atoms' spins add up to less than one, and H's small sphere holds only about 37% of a neutral H atom's. The spread is the share of the atoms over which the spin lies, by the participation ratio of their spins' sizes. The pattern's standard deviation is that in field of all the ESR lines together, resolved splittings included, from the couplings of all the cell's In, Ga and H, taken as those isotopes, over all directions, at a g of 2 and in a much greater field. It isn't one line's width, and where one nucleus gives most of it, ESR may see separate lines. In, Ga and Zn count as bonded to O within 2.65, 2.35 and 2.5 Å, and to H within 2.45, 2.2 and 2.25, and H to O within 1.3.", "film's_making": "The film is modelled by 7 cubic, periodic and stoichiometric cells of 150 atoms, with no surface and no hydrogen of their own. A learned potential cooled each from a melt, at 30 K/ps from 1,900 to 700 K, at no pressure. Most compositions were cooled more slowly, but those like this one then tend to crystallise. 1 more of this film's cells was dropped for beginning to crystallise. r²SCAN relaxed the cells to zero pressure, though a cube keeps a shear stress of about 1 GPa, and aged them: it put a vacancy (neutral, and +2) or a proton at each O, or a hydride beside each metal atom, relaxed, undid that and relaxed again, and kept any form that was over 0.04 eV lower with no O–O or metal–metal bond. A wider search can still find lower ones. A sputtered or ALD film isn't made so, and its structure may differ.", "known_errors": "Such a form is almost never the stable one, and many sites have none. Of about 2,100, 99% lay over the mean of the two neighbouring charges in HSE06, and a neutral H atom by 1.7 to 3.2 eV. In eight small radicals in r²SCAN, each element's largest principal values were on average within 3% of those of PySCF with all electrons. In another, whose spin lies in a p orbital of O, r²SCAN's isotropic part there was 50% too large, and HSE06's 4%. At a Zn with spin in its d shell, the core's term that is left out can exceed the isotropic coupling. In six defects' cells in r²SCAN, four k-points moved the largest isotropic coupling by at most 3%, though in three the gap closed, so a larger cell, which wasn't tried, might not hold the electron so. LAK's and HSE06's values are at r²SCAN's structure, and would differ at their own. No second code has repeated a film.", "lab_check": "Against the largest principal values at ten nuclei, of interstitial Zn in ZnSe, H in CaF₂, muonium in MgO and the radicals ZnH, GaO and InO, HSE06's median miss was 5%, with eight within 30%, which passes our bars of 15% and three quarters. r²SCAN's was 5%, and LAK's 6%. But the only Ga and In among them, in GaO and InO, were 46 and 68% too small in HSE06, 30 and 44% in r²SCAN, and 10 and 12% in LAK. We found no measured coupling of a vacancy, or in a film.", "series": "Hyperfine couplings: oxygen vacancies in amorphous Ga–Zn oxide (Ga:Zn = 1:5)", "cell": {"name": "cell 1, site 76", "atoms_with_no_defect": "Ga12 Zn60 O78", "side_Å": 12.43, "film's_density_g/cm³": 5.27}, "charge": "+1", "metals_about_the_vacant_site_in_the_perfect_film": "Zn4", "atoms_within_4_Å_of_the_defect_or_described_below,_by_their_numbers_in_this_cell,_xyz_in_Å": "the vacant site: 0.00 0.00 0.00; Zn 45: -1.29 -0.35 -0.95; Zn 66: -1.20 -0.63 1.61; O 131: 0.08 -1.56 -1.80; Zn 30: -0.32 2.43 -1.15; Zn 21: 1.81 -1.76 -0.99; O 144: 2.55 -0.97 0.76; O 116: -2.08 1.45 -1.39; O 74: -0.57 2.74 0.77; O 123: 0.15 -1.84 2.49; Ga 11: 0.00 2.15 2.36; O 101: -2.39 -2.00 -0.93; O 87: -1.19 0.85 2.92; O 103: 1.48 2.64 -1.65; O 146: 1.55 1.24 2.82; Zn 47: 1.80 -2.59 1.70; Zn 16: -3.14 1.71 0.23; Zn 15: -0.93 -3.26 -1.43; O 111: -2.93 -1.31 1.97; Zn 61: 0.57 -0.34 3.74; Zn 32: 0.22 -1.07 -3.68; Zn 55: 3.09 0.13 2.35; Zn 56: 3.97 -0.29 -0.30; Zn 48: -3.34 -1.08 3.82; Zn 27: -3.88 1.48 -2.67", "electrons": "one more than O²⁻, OH⁻, H⁻ and H₂ need", "spin's_spread": {"r²SCAN": 0.061, "LAK": 0.06, "HSE06": 0.05}, "atom_with_the_most_spin_in_its_sphere": {"r²SCAN": "Zn 45", "LAK": "Zn 45", "HSE06": "Zn 45"}, "nuclei,_which_are_any_H_and_the_atoms_with_the_most_spin_or_contact_density": [{"nucleus": "⁶⁷Zn of atom 45", "neighbours": "O at 1.98, 2.01 and 2.02 Å; nearest metal Zn at 2.58 Å", "from_the_defect_Å": 1.64, "in_the_perfect_film": "O at 1.96, 1.98, 2.02 and 2.10 Å; nearest metal Zn at 2.87 Å", "moved_from_there_Å": 0.42, "spin_in_s,_p_and_d": {"r²SCAN": "0.063 0.051 0.016", "LAK": "0.065 0.055 0.013", "HSE06": "0.072 0.054 0.015"}, "isotropic_coupling_MHz": {"r²SCAN": 288, "LAK": 284, "HSE06": 317}, "principal_values_MHz": {"r²SCAN": [275, 281, 309], "LAK": [271, 276, 307], "HSE06": [304, 309, 339]}}, {"nucleus": "⁶⁷Zn of atom 66", "neighbours": "O at 1.89, 1.97 and 2.01 Å; nearest metal Zn at 2.58 Å", "from_the_defect_Å": 2.1, "in_the_perfect_film": "O at 1.90, 1.94, 2.01 and 2.04 Å; nearest metal Zn at 2.74 Å", "moved_from_there_Å": 0.22, "spin_in_s,_p_and_d": {"r²SCAN": "0.053 0.061 0.006", "LAK": "0.059 0.066 0.002", "HSE06": "0.060 0.066 0.005"}, "isotropic_coupling_MHz": {"r²SCAN": 240, "LAK": 252, "HSE06": 258}, "principal_values_MHz": {"r²SCAN": [227, 229, 262], "LAK": [239, 240, 276], "HSE06": [245, 246, 282]}}, {"nucleus": "¹⁷O of atom 116", "neighbours_(and_how_many_O_each_metal_has)": "Zn at 1.96 Å (3 O), Zn at 2.01 Å (3 O), Zn at 2.03 Å (4 O), Zn at 2.20 Å (4 O)", "from_the_defect_Å": 2.89, "in_the_perfect_film": "Zn at 1.92 Å (3 O), Zn at 2.02 Å (4 O), Zn at 2.06 Å (4 O), Zn at 2.15 Å (4 O)", "moved_from_there_Å": 0.32, "spin_in_s,_p_and_d": {"r²SCAN": "0.007 0.050 0.000", "LAK": "0.007 0.053 0.000", "HSE06": "0.008 0.050 0.000"}, "isotropic_coupling_MHz": {"r²SCAN": -67.7, "LAK": -66.0, "HSE06": -71.8}, "principal_values_MHz": {"r²SCAN": [-57.7, -58.0, -87.4], "LAK": [-56.5, -56.6, -85.0], "HSE06": [-61.0, -61.8, -92.5]}}, {"nucleus": "¹⁷O of atom 111", "neighbours_(and_how_many_O_each_metal_has)": "Zn at 1.89 Å (4 O), Zn at 1.89 Å (3 O), Zn at 1.91 Å (4 O)", "from_the_defect_Å": 3.76, "in_the_perfect_film": "Zn at 1.89 Å (4 O), Zn at 1.90 Å (4 O), Zn at 1.92 Å (4 O)", "moved_from_there_Å": 0.22, "spin_in_s,_p_and_d": {"r²SCAN": "0.003 0.038 0.000", "LAK": "0.003 0.038 0.000", "HSE06": "0.003 0.037 0.000"}, "isotropic_coupling_MHz": {"r²SCAN": -25.7, "LAK": -27.2, "HSE06": -26.3}, "principal_values_MHz": {"r²SCAN": [-17.7, -18.2, -41.1], "LAK": [-19.9, -20.2, -41.5], "HSE06": [-18.2, -18.9, -41.6]}}, {"nucleus": "⁶⁷Zn of atom 27", "neighbours": "O at 1.87, 1.92, 2.16 and 2.20 Å; nearest metal Zn at 2.84 Å", "from_the_defect_Å": 4.93, "in_the_perfect_film": "O at 1.88, 1.95, 2.06 and 2.09 Å; nearest metal Zn at 2.82 Å", "moved_from_there_Å": 0.14, "spin_in_s,_p_and_d": {"r²SCAN": "0.002 0.002 0.002", "LAK": "0.002 0.002 0.002", "HSE06": "0.002 0.002 0.001"}, "isotropic_coupling_MHz": {"r²SCAN": 8.8, "LAK": 6.7, "HSE06": 7.5}, "principal_values_MHz": {"r²SCAN": [7.8, 8.6, 9.9], "LAK": [5.8, 6.5, 7.9], "HSE06": [6.7, 7.2, 8.5]}}, {"nucleus": "⁶⁷Zn of atom 48", "neighbours": "O at 1.91, 2.01, 2.03 and 2.06 Å; nearest metal Zn at 2.74 Å", "from_the_defect_Å": 5.19, "in_the_perfect_film": "O at 1.92, 2.02, 2.03 and 2.06 Å; nearest metal Zn at 2.70 Å", "moved_from_there_Å": 0.12, "spin_in_s,_p_and_d": {"r²SCAN": "0.002 0.001 0.002", "LAK": "0.002 0.001 0.002", "HSE06": "0.002 0.001 0.001"}, "isotropic_coupling_MHz": {"r²SCAN": 10.9, "LAK": 10.0, "HSE06": 9.1}, "principal_values_MHz": {"r²SCAN": [10.1, 10.8, 11.7], "LAK": [9.3, 9.9, 10.8], "HSE06": [8.5, 8.9, 9.8]}}], "ESR_pattern's_standard_deviation_mT": {"whole": {"r²SCAN": 1.3, "LAK": 1.2, "HSE06": 1.1}, "without_the_nucleus_that_adds_most": {"r²SCAN": 0.6, "LAK": 0.6, "HSE06": 0.5}}, "run_times": ["r²SCAN single point with spin, and hyperfine couplings, in VASP (149 atoms): 1,240 s on 16 vCPUs (AMD EPYC).", "LAK single point with spin, and hyperfine couplings, in VASP (149 atoms): 1,926 s on 16 vCPUs (Intel Xeon).", "HSE06 single point with spin, and hyperfine couplings, in VASP (149 atoms): 2,766 s on 32 vCPUs (AMD EPYC)."]}